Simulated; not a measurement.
{"formula": "RbAlSiO4", "space_group": "Pna2_1", "property": "point defect", "of": {"defect": "Ti on Al's site"}, "method": {"name": "HSE06 supercell at one k-point, with the atoms held where r²SCAN left them after a search in PBEsol, and corrected for its size", "program": "VASP 6.6.1, with our DFT code for the band gap and the permittivities, and pydefect 0.10.1 for the correction", "known_error": "Twelve levels of V to Ni in five semiconductors, none an oxide or halide, lay 0.2 eV too near the valence band on average and up to 0.75."}, "notes": ["Charges from +1 to −1 were calculated, in a supercell of 56 atoms whose images lie 10.2 Å apart. There, at one mean-value k-point, away from Γ, VASP relaxed nine defect structures with PBEsol, and then, with r²SCAN, the best at each charge that the defect held. A relaxation stops, often at its first step in the second functional, once it is predicted to gain under 4 meV more in the first or 8 meV in the second, and that gain is counted. One that runs out of steps may have up to 50 meV left. The size correction (after Kumagai and Oba) uses a static permittivity of 6.5 to 7.7 by axis.", "Where Ti has a partly filled d or f shell, its levels are less sure, since its structures and spins come from semilocal functionals, and a hybrid too can misplace such a shell.", "Only the nearest neighbours are listed, so longer bonds may be left out.", "The remaining notes are on the crystal's structure and ground state.", "The gap in r²SCAN is typically 20 to 30% too narrow, by our tests."], "caution": "Some of these results are doubtful; see the notes after them.", "structure": {"cell": {"a": 8.756, "b": 9.209, "c": 5.324}, "sites": [["Rb", "4a", 0.0011, 0.2065, 0], ["Al", "4a", 0.1875, 0.5832, 0.0196], ["Si", "4a", 0.1934, 0.416, 0.52], ["O", "4a", 0.0097, 0.415, 0.5184], ["O", "4a", 0.2423, 0.9595, 0.743], ["O", "4a", 0.2429, 0.0337, 0.2237], ["O", "4a", 0.2476, 0.7564, 0.1024]], "relaxed_in": "r²SCAN", "starting_structure": "a calculated one from the Materials Project"}, "values": {"host_band_gap_eV": 6.25, "stable_charges": [1, 0], "transition_levels": [{"charges": "+1/0", "above_valence_band_eV": 4.18, "below_conduction_band_eV": 2.07}]}, "ground_state": {"method": "r²SCAN", "program": "our DFT code", "energy_above_hull_meV_per_atom": 0, "magnetic_order": "none"}, "notes_on_the_results": {"notes": ["VASP then ran HSE06 on three of the defect's structures and on the perfect cell, with the atoms held. Those are the states that were stable in r²SCAN or might become so, with any other spin that lay lowest in PBEsol but that neither of the two could hold, and the hybrid hasn't tested any other charge. The valence-band top is the perfect cell's highest level, moved by r²SCAN's step from its k-point to the true top, and the gap of 6.3 eV is HSE06's by our DFT code.", "As the Fermi level rises through the gap, the defect's charge goes from +1 to 0. (+1/0) lies 4.18 eV above the valence-band top and 2.07 eV below the conduction-band bottom. No negative state was found to be stable in the gap.", "Counting from the valence-band top, the study from r²SCAN's energies, in the same gap, has (+1/0) at 4.52 eV.", "At a charge of +1, it has 4 O at 1.79 to 1.83 Å, where Al had 4 O at 1.73 to 1.76 Å. At a charge of 0, with one unpaired electron and 97% of the atoms' spin on one Ti, it has 4 O at 1.89 to 1.94 Å, where Al had 4 O at 1.73 to 1.76 Å.", "HSE06 often makes so wide a gap too narrow, by a few tenths of an eV or, in the widest, by over 2 eV, so levels may lie further from one edge or both than is given, and one just inside the true gap may be missed."]}, "run_times": {"this_property": ["Our DFT code, r²SCAN single point (28 atoms, 24 k-points): 16 s on 4 vCPUs (AMD EPYC).", "Our DFT code, HSE06 single point with band energies (28 atoms, 18 k-points, bands at 1 k-point): 2.0 min on 16 vCPUs (AMD EPYC).", "Our DFT code, r²SCAN single point with band energies (28 atoms, 54 k-points, bands at 4 k-points): 26 s on 4 vCPUs (AMD EPYC).", "Our DFT code, r²SCAN DFPT Γ-point phonons, permittivity and Born charges with their ground state (28 atoms, 24 k-points, further k-points of its own for the field's response): 70 s on 16 vCPUs (AMD EPYC).", "pydefect, finite-size charge corrections, 10 runs: 2 to 3 s each on 4 vCPUs, summing to 22 s.", "Its runs, timed or not, include those on the perfect crystal, and the semilocal search for the defect's structures."]}}